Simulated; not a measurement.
{"formula": "TiCr6P4", "space_group": "P-6m2", "property": "Bader charges", "method": {"name": "r²SCAN, with Bader's analysis of the density", "program": "our DFT code", "known_error": "In our tests on over 100 crystals, our DFT code's and VASP's mean charges of an element differed by 0.01 e in the median, and by about 0.3 e at most, in perchlorates, where our DFT code's match a calculation with all the electrons."}, "notes": ["Sites are numbered by element in the order of the structure's list, and are given only where an element's atoms differ by 0.05 e or more.", "A Bader charge is not an oxidation state: in a salt it's usually smaller, and in an alloy it also counts how the atoms share the space.", "Our own script averages the atoms' charges, and gives any maximum of the density on a bond between two like atoms of a non-metal or metalloid to those atoms.", "Electrons between the atoms, as in an electride, count as an atom's unless the density has a maximum there.", "The remaining notes are on the crystal's structure and ground state.", "r²SCAN puts the magnetic metals Cr, Fe and Co too low in energy beside many of their compounds, so one that has been made can seem unstable, most of all where that element is among its competing phases.", "r²SCAN can give a metal moments that are too large, or that the real one lacks, and can choose the wrong order."], "caution": "The crystal's structure or ground state is in some doubt; see the notes after the results.", "values": {"mean_charges_e": {"Ti": 1.44, "Cr": 0.7, "P": -1.41}, "charges_of_unlike_sites_e": {"Cr1": 0.85, "Cr2": 0.55, "P1": -1.52, "P2": -1.37}, "mean_basin_volumes_Å3": {"Ti": 10.2, "Cr": 10.4, "P": 16.7}}, "structure": {"cell": {"a": 7.079, "c": 3.208}, "sites": [["Ti", "1a", 0, 0, 0], ["Cr", "3j", 0.5389, 0.4611, 0], ["Cr", "3k", 0.1984, 0.8016, 0.5], ["P", "1c", "1/3", "2/3", 0], ["P", "3k", 0.8278, 0.1722, 0.5]], "relaxed_in": "r²SCAN", "starting_structure": "a calculated one, made by putting other elements into a structure from the Materials Project or the Crystallography Open Database and relaxing it with the learned potential PET-OMat"}, "ground_state": {"method": "r²SCAN", "program": "our DFT code", "energy_above_hull_meV_per_atom": 51, "magnetic_order": "antiferromagnetic"}, "notes_on_the_results": {"notes": ["The remaining notes are on the crystal's structure and ground state.", "In its magnetic order, a distortion strains the crystal by up to 0.4% and shifts atoms by up to 0.10 Å, which is averaged out in the structure that is given."]}, "run_times": {"this_property": ["Our DFT code, r²SCAN single point with Bader charges (22 atoms, 320 k-points, spin-polarised): 3.2 min on 16 vCPUs (Intel Xeon)."]}}